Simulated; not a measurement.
{"formula": "BaEu2PdO5", "space_group": "P4/mbm", "property": "effective masses", "method": {"name": "r²SCAN without spin–orbit coupling or phonons, as the bare bands' conductivity masses, averaged over each edge's carriers at 300 K", "program": "The DFT code and BoltzTraP2 26.3.1", "known_error": "Our tests don't cover masses that fail their checks, or that are from a gap under 0.1 eV."}, "notes": ["The remaining notes are on the crystal's structure and ground state.", "r²SCAN puts Eu's filled 4f levels too high, which narrows the gap of a compound of divalent Eu or closes it, and its volume can be 5% too small. It also binds trivalent Eu too weakly, by about 0.6 eV for each Eu atom beyond its usual error, in our test against measurement.", "Beside the open 4f shell of trivalent Ce, Eu or Yb, the gap in r²SCAN usually opens at the 4f levels, and was 4 to 8 times too narrow in our tests on five oxides.", "r²SCAN can choose the wrong magnetic order, or give one to a crystal that really has none."], "caution": "Some of these results are doubtful; see the notes after them.", "structure": {"cell": {"a": 6.651, "c": 5.909}, "sites": [["Ba", "2a", 0, 0, 0], ["Eu", "4h", 0.1752, 0.6752, 0.5], ["Pd", "2d", 0, 0.5, 0], ["O", "2b", 0, 0, 0.5], ["O", "8k", 0.358, 0.858, 0.25]], "relaxed_in": "r²SCAN", "starting_structure": "a measured one from the Crystallography Open Database"}, "values": {"electron_mass_mₑ": null, "hole_mass_mₑ": null}, "ground_state": {"method": "r²SCAN", "program": "dft", "energy_above_hull_meV_per_atom": 0, "magnetic_order": "ferromagnetic", "kind_of_order_is_decided_in_this_method": false}, "notes_on_the_results": {"notes": ["Carrier masses, by BoltzTraP2 on the DFT code's bands in r²SCAN without spin–orbit coupling, whose gap is 0.06 eV. They are averaged over the carriers in all of a band edge's valleys at 300 K, with one relaxation time, and over magnetic domains. The figures in these notes are only a guide, and aren't given as values.", "Electrons, whose edge lies at Z: 4.95 mₑ in the ab plane and 11.2 along c, with a harmonic mean of 6.09. Their density-of-states mass, that of one band with both spins which would hold as many carriers as all their valleys do, is 4.24 mₑ. At the edge's own wavevector, the next band of its spin lies 0.06 eV higher. Among the states within 0.1 eV of the edge, that vertical distance falls to zero. The other spin's edge lies about 2.58 eV higher.", "Holes, whose edge lies at Z: 4.36 mₑ in the ab plane and 2.70 along c, with a harmonic mean of 3.62. Their density-of-states mass, that of one band with both spins which would hold as many carriers as all their valleys do, is 4.76 mₑ. At the edge's own wavevector, the next band of its spin lies 0.01 eV lower. Among the states within 0.1 eV of the edge, that vertical distance falls to zero. The other spin's edge lies about 0.27 eV lower.", "With a gap under 0.1 eV the masses are unsure, since a slight error in the levels could close it, or change a light mass greatly.", "The remaining notes are on the crystal's structure and ground state.", "Its Eu has a moment of about 6 μB, which marks it as trivalent, or nearly so. The real trivalent ion has no moment in its ground state, since its orbital moment, which is left out here, cancels its spin. r²SCAN also puts its one empty majority-spin 4f level at or just above the Fermi level, which closes any real gap or makes it far too narrow.", "The magnetic order is undecided, since an order that lay near or below parallel spins in rougher runs has no final run on this structure.", "A distortion to a lower symmetry shifts atoms by up to 0.03 Å, which is averaged out in the structure that is given."]}, "run_times": {"this_property": ["r²SCAN single point with band energies, 7 runs (18 atoms, 360 k-points, spin-polarised): from 41 s (bands at 14 k-points) to 87 s (bands at 320 k-points) on 16 vCPUs (AMD EPYC), summing to 7.1 min.", "BoltzTraP2, band interpolation and Boltzmann transport (18 atoms, 18 bands, 545 irreducible k-points): 27 s on 4 vCPUs (AMD EPYC).", "Together these used 1.9 vCPU-hours."]}}